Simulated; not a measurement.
{"formula": "Ba2MgBiAs", "space_group": "Cmc2_1", "property": "second-order optical susceptibility", "method": {"name": "r²SCAN perturbation theory to third order, for the electrons at low frequency with the ions held, on the structure from r²SCAN+rVV10", "program": "The DFT code, with our own scripts for the figures over directions", "known_error": "The error of these figures isn't known, since our tests against measurement counted no such run."}, "notes": ["The response has local fields but no excitons, and keeps r²SCAN's own gap, which is about 0.7 eV on its k-mesh, though a mesh can miss the band edges.", "If spin–orbit coupling, which this response leaves out, makes the real gap narrower than r²SCAN's is without it, the electrons' response is probably larger, and if it closes or inverts the gap these values don't hold.", "The remaining notes are on the crystal's structure and ground state.", "The ground state's two gaps alone don't show whether spin–orbit coupling has inverted the bands.", "Without spin–orbit coupling, the gap in r²SCAN+rVV10 of a compound of Pb, Bi or Po can be far wider than the real one, as it is in PbTe and Bi₂Te₃.", "With spin–orbit coupling a gap in r²SCAN+rVV10 is usually too narrow, unless the bands are inverted, so it needn't be nearer the real one than the gap without."], "caution": "Some of these results are doubtful; see the notes after them.", "structure": {"cell": {"a": 4.736, "b": 17.723, "c": 8.577}, "sites": [["Ba", "4a", 0, 0.041, 0], ["Ba", "4a", 0, 0.2171, 0.3622], ["Mg", "4a", 0, 0.404, 0.153], ["Bi", "4a", 0, 0.4322, 0.7996], ["As", "4a", 0, 0.1644, 0.726]], "relaxed_in": "r²SCAN+rVV10", "starting_structure": "a calculated one from the Open Quantum Materials Database"}, "values": {"powder_d_pm_per_V": null, "largest_d_with_pump_and_harmonic_polarised_alike_pm_per_V": null}, "ground_state": {"method": "r²SCAN+rVV10", "program": "dft", "energy_above_hull_meV_per_atom": 23, "magnetic_order": "none"}, "notes_on_the_results": {"notes": ["This run failed a check, so its figures are only in these notes, as calculated, and aren't given as values. In r²SCAN+rVV10 the least direct gap is only 0.62 eV, under our limit of 0.7 eV, below which a response of third order depends strongly on the gap, and may not be converged.", "d = χ⁽²⁾/2 in pm/V, with x, y and z along a, b and c: d₃₁ = −27.3, d₃₃ = +12.7, d₃₂ = −2.44, and symmetry gives the rest.", "Kurtz and Perry's root mean square over orientations, as for a powder, is 17.5 pm/V. With the pump and its harmonic polarised alike, d reaches 29.3 pm/V, at θ = 58° from z and φ = 0° from x.", "The electrons' refractive index at low frequency is 3.074 for light polarised along a, 2.979 along b and 3.073 along c. Miller's ratio, the powder's d over the cube of the mean susceptibility of 8.26, is 0.031 pm/V. The run bounds its own numerical error at 0.10 pm/V in an entry of d."]}, "run_times": {"this_property": ["r²SCAN DFPT Raman tensors and χ⁽²⁾ with their ground state (10 atoms, 75 k-points, 405-point k-mesh for the density and further k-points of its own for the field's response): 27 min on 16 vCPUs (Intel Xeon)."]}}